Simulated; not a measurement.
{"formula": "Pt3SnBi2", "space_group": "Cmcm", "property": "orbital make-up of the electronic states", "method": {"name": "r²SCAN, with Löwdin's projections of the states", "program": "our DFT code", "known_error": "In our tests on 61 crystals, our DFT code and VASP agreed within 0.05 eV on a centre and 1 point on a share nine times in ten, but another choice of orbitals often changes a share by 10 to 60% of itself, and typically moves a centre by 0.1 eV, or by 0.3 for an early metal's d and 0.7 for a metal's p."}, "notes": ["Our DFT code projects the states on free atoms' orbitals, made orthogonal by Löwdin's method, and our own script averages over energy, so counts and shares are approximate.", "A shell's centre is the mean energy of the middle 80% of its filled states, over all its element's atoms, and its marks are the means around their 10% and 90% points. Its count includes its share of the bonds, so a formally empty shell has one too.", "Energies are from the Fermi level, and states are counted down to −12 eV, or −17 for Sn 5s, Sn 5p, Bi 6s and Bi 6p. A shell may have gaps between its marks, so its centre is a mean and needn't be a level. Weight in a distant band can pull a mark far out, and the centre too.", "Densities of states are of both spins, and are converged to about 5%, except beside narrow peaks and in dips. Those at the Fermi level are averaged over about 0.1 eV, so beside a steep edge they take in its tail.", "The rest of the states lies in shells that aren't named, such as most elements' outer s, or in no orbital, as between the atoms. Most metals' empty p shells aren't projected on, so their neighbours' counts and shares take in part of that weight.", "These states are calculated without spin–orbit coupling, which would split Bi 6p, Pt 5d and Sn 5p."], "structure": {"cell": {"a": 12.929, "b": 7.416, "c": 5.543}, "sites": [["Pt", "4a", 0, 0, 0], ["Pt", "8e", 0.3455, 0, 0], ["Sn", "4c", 0, 0.3291, 0.25], ["Bi", "8g", 0.1686, 0.835, 0.25]], "relaxed_in": "r²SCAN", "starting_structure": "a calculated one from the Alexandria database"}, "values": {"filled_shells": {"Pt 5d": {"electrons_per_atom": 9.1, "centre_eV": -3.47, "lower_mark_eV": -5.4, "upper_mark_eV": -1.7}, "Sn 5s": {"electrons_per_atom": 1.5, "centre_eV": -7.73, "lower_mark_eV": -9.2, "upper_mark_eV": -1.9}, "Sn 5p": {"electrons_per_atom": 2.5, "centre_eV": -3.84, "lower_mark_eV": -6.8, "upper_mark_eV": -0.8}, "Bi 6s": {"electrons_per_atom": 1.9, "centre_eV": -11.13, "lower_mark_eV": -12.6, "upper_mark_eV": -3.8}, "Bi 6p": {"electrons_per_atom": 3.0, "centre_eV": -3.78, "lower_mark_eV": -6.4, "upper_mark_eV": -0.7}}, "states_at_the_fermi_level_per_eV_per_atom": 0.42, "mean_states_per_eV_per_atom_in_ranges_from_the_fermi_level": {"−1.5 to 0 eV": 0.47, "−0.3 to 0 eV": 0.46, "0 to 0.3 eV": 0.42, "0 to 1.5 eV": 0.4}, "shares_at_the_fermi_level_percent": {"Pt 5d": 36, "Bi 6p": 34, "Sn 5p": 12, "Sn 5s": 5, "Bi 6s": 5, "the rest": 8}, "states_at_the_fermi_level_per_eV_per_atom_of_its_element": {"Pt 5d": 0.3, "Sn 5s": 0.13, "Sn 5p": 0.3, "Bi 6s": 0.056, "Bi 6p": 0.42}}, "ground_state": {"method": "r²SCAN", "program": "our DFT code", "energy_above_hull_meV_per_atom": 16, "magnetic_order": "none"}, "notes_on_the_results": {"notes": ["Within 1.5 eV of the Fermi level the density of states, per eV and atom and averaged over about 0.1 eV, is highest (0.52) at −0.65 eV. Within 1.5 eV of the Fermi level it is lowest (0.31) at +0.85 eV."]}, "run_times": {"this_property": ["Our DFT code, r²SCAN single point with density of states (12 atoms, 252 k-points, 1,200-point k-mesh for the density of states): 38 s on 16 vCPUs (AMD EPYC)."]}}